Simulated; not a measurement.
{"formula": "Zn2AlO2N", "space_group": "Cmc2_1", "property": "piezoelectric response", "method": {"name": "r²SCAN, from the Berry phases and stresses of strained cells, the Born charges and the vibrations at Γ, at 0 K", "program": "dft", "known_error": "In our tests of r²SCAN on three crystals like wurtzite, d₃₃ was 2 to 20% from the measured one, and a soft crystal's coefficients, or those whose electrons' and atoms' parts largely cancel, can be much further off."}, "notes": ["The coefficients are the independent ones of one domain, in Voigt's notation, with x along a and y in the plane of a and b. e is for a held strain, and d for a free crystal.", "The remaining notes are on the crystal's structure and ground state.", "The gap of an oxide of Zn, Cd, In or tetravalent Sn in r²SCAN is often half the real one."], "structure": {"cell": {"a": 9.463, "b": 5.531, "c": 5.169}, "sites": [["Zn", "8b", 0.1594, 0.1751, 0], ["Al", "4a", 0, 0.3406, 0.4963], ["O", "8b", 0.1551, 0.1761, 0.6045], ["N", "4a", 0, 0.3548, 0.1405]], "relaxed_in": "r²SCAN", "starting_structure": "a calculated one from the Alexandria database"}, "values": {"largest_longitudinal_e_C_per_m2": 0.86, "largest_longitudinal_d_pC_per_N": 5.2, "largest_shear_d_pC_per_N": 8.5, "size_of_hydrostatic_d_pC_per_N": 1.2, "largest_longitudinal_g_mV_m_per_N": 52.8, "largest_thickness_coupling_k2_percent": 2.8, "largest_shear_thickness_coupling_k2_percent": 6.7, "largest_clamped_film_e31f_C_per_m2": 1.05, "largest_harvesting_figure_GPa": 12.0, "e_C_per_m2": {"e15": 0.42, "e24": 0.39, "e31": 0.75, "e32": 0.68, "e33": -0.86}, "d_pC_per_N": {"d15": 7.8, "d24": 6.5, "d31": 3.5, "d32": 2.9, "d33": -5.2}, "elastic_constants_GPa": {"C11": 265, "C12": 124, "C13": 101, "C22": 268, "C23": 102, "C33": 290, "C44": 60.0, "C55": 53.3, "C66": 58.2}}, "ground_state": {"method": "r²SCAN", "program": "dft", "energy_above_hull_meV_per_atom": 10, "magnetic_order": "none"}, "notes_on_the_results": {"notes": ["The longitudinal e is largest in size along c, at −0.86 C/m². Of that, +0.66 comes from the electrons with the atoms held, and −1.52 from the atoms' shifts.", "A plate's most nearly longitudinal thickness vibration has a coupling k² of up to 2.8%, with the plate's normal along c. Along it, the static permittivity with the cell held is 10.1, and the stiffness against stretching is 290 GPa. A shear thickness vibration's k² is up to 6.7%, with the normal along (x, y, z) = (0.54, 0.00, 0.84). Its motion is along (x, y, z) = (0.90, 0.00, −0.44), with an e of 0.69 C/m² in size and a stiffness at zero field of 80.0 GPa. The static permittivity along that normal is 9.5.", "In a film that its substrate holds in the plane, the transverse coefficient e₃₁,f, which is the charge on its faces for a stretch in the plane, is up to 1.05 C/m² in size, with the film's normal along c. With that normal, e₃₁,f is +1.05 C/m² for a stretch along (x, y, z) = (1.00, 0.00, 0.00), against +0.99 for one across that. Of the +1.05, −0.51 comes from the electrons with the atoms held, and +1.56 from the atoms' shifts. The harvesting figure e₃₁,f²/ε is up to 12.0 GPa, with the normal along c, where the film's relative permittivity is 10.4.", "In size, the largest longitudinal d is 5.2 pC/N, along c. The largest voltage coefficient g of a plate with electrodes on its faces, which is d over the free crystal's permittivity, both along its normal, is 52.8 mV m/N, along c. The largest shear coefficient of any cut is 8.5 pC/N in size, with the field along (x, y, z) = (0.50, 0.00, 0.86), and the shear in a plane that contains the field. The hydrostatic coefficient, which is the polarisation that an equal pressure on all sides gives, is 1.2 pC/N in size. For a field along the polar axis, in whichever sense gives the larger result, the least of the three principal strain coefficients is −3.5 pC/N."]}, "run_times": {"this_property": ["r²SCAN DFPT Γ-point phonons, permittivity and Born charges with their ground state (12 atoms, 120 k-points, further k-points of its own for the field's response): 38 s on 16 vCPUs (AMD EPYC).", "r²SCAN single point with Berry-phase polarisation, 7 runs (12 atoms, 5×5×5 k-mesh): 19 to 28 s each on 4 vCPUs (AMD EPYC), summing to 3.0 min.", "Together these used 22 vCPU-minutes."]}}